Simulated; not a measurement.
{"formula": "C15H15N5O2", "space_group": "P-1", "property": "orbital make-up of the electronic states", "method": {"name": "r²SCAN+rVV10, with Löwdin's projections of the states", "program": "our DFT code", "known_error": "In our tests on 61 crystals, our DFT code and VASP agreed within 0.05 eV on a centre and 1 point on a share nine times in ten, but another choice of orbitals often changes a share by 10 to 60% of itself, and typically moves a centre by 0.1 eV, or by 0.3 for an early metal's d and 0.7 for a metal's p."}, "notes": ["Our DFT code projects the states on free atoms' orbitals, made orthogonal by Löwdin's method, and our own script averages over energy, so counts and shares are approximate.", "A shell's centre is the mean energy of the middle 80% of its filled states, over all its element's atoms, and its marks are the means around their 10% and 90% points. Its count includes its share of the bonds, so a formally empty shell has one too.", "Energies are from the valence-band top, and states are counted down to −12 eV. A shell may have gaps between its marks, so its centre is a mean and needn't be a level. Weight in a distant band can pull a mark far out, and the centre too.", "The shares of the highest filled and the lowest empty state are means over any states that are degenerate with them. Those within 0.3 eV can differ, since a flatter band nearby can outweigh that state.", "The rest of the states lies in shells that aren't named, such as most elements' outer s, or in no orbital, as between the atoms."], "caution": "Some of these results are doubtful; see the notes after them.", "structure": {"cell": {"a": 6.518, "b": 9.166, "c": 12.025, "alpha": 83.81, "beta": 89.96, "gamma": 74.74}, "sites": [["C", "2i", -0.0027, 0.2596, 0.0496], ["C", "2i", 0.0112, 0.3665, 0.1208], ["C", "2i", 0.0956, 0.1158, 0.1058], ["C", "2i", 0.166, 0.1378, 0.211], ["C", "2i", 0.2251, 0.074, 0.6069], ["C", "2i", 0.2377, 0.0365, 0.3122], ["C", "2i", 0.2505, 0.011, 0.5046], ["C", "2i", 0.2529, 0.9769, 0.7044], ["C", "2i", 0.3036, 0.8191, 0.699], ["C", "2i", 0.3055, 0.8501, 0.5077], ["C", "2i", 0.3155, 0.8727, 0.3151], ["C", "2i", 0.3753, 0.7945, 0.2173], ["C", "2i", 0.4589, 0.5885, 0.126], ["C", "2i", 0.4653, 0.3006, 0.9355], ["C", "2i", 0.4809, 0.8295, 0.1213], ["H", "2i", 0.0353, 0.4692, 0.6216], ["H", "2i", 0.0445, 0.5109, 0.8901], ["H", "2i", 0.0754, 0.7168, 0.0332], ["H", "2i", 0.1107, 0.0074, 0.0753], ["H", "2i", 0.1345, 0.3435, 0.2859], ["H", "2i", 0.1884, 0.4887, 0.4386], ["H", "2i", 0.182, 0.1969, 0.6062], ["H", "2i", 0.2318, 0.0198, 0.7851], ["H", "2i", 0.2814, 0.595, 0.275], ["H", "2i", 0.3193, 0.742, 0.7756], ["H", "2i", 0.3238, 0.5645, 0.5876], ["H", "2i", 0.3777, 0.3122, 1.0116], ["H", "2i", 0.4325, 0.3889, 0.5804], ["H", "2i", 0.4617, 0.4748, 0.1094], ["H", "2i", 0.4824, 0.0637, 0.9028], ["O", "2i", 0.1173, 0.507, 0.364], ["O", "2i", 0.2954, 0.4669, 0.5733], ["N", "2i", 0.1127, 0.2919, 0.2168], ["N", "2i", 0.2156, 0.1012, 0.4062], ["N", "2i", 0.3297, 0.7562, 0.6042], ["N", "2i", 0.3426, 0.7846, 0.4118], ["N", "2i", 0.3657, 0.6463, 0.218]], "relaxed_in": "r²SCAN+rVV10", "starting_structure": "a measured one from the Crystallography Open Database"}, "values": {"filled_shells": {"C 2p": {"electrons_per_atom": 2.6, "centre_eV": -5.51, "lower_mark_eV": -9.9, "upper_mark_eV": -1.2}, "H 1s": {"electrons_per_atom": 0.6, "centre_eV": -7.18, "lower_mark_eV": -10.3, "upper_mark_eV": -4.8}, "O 2p": {"electrons_per_atom": 5.0, "centre_eV": -4.78, "lower_mark_eV": -8.4, "upper_mark_eV": -2.5}, "N 2p": {"electrons_per_atom": 3.4, "centre_eV": -5.11, "lower_mark_eV": -10.0, "upper_mark_eV": -1.5}}, "shares_within_0.3_eV_of_the_valence_band_top_percent": {"C 2p": 90, "N 2p": 9, "the rest": 1}, "shares_within_0.3_eV_of_the_conduction_band_bottom_percent": {"C 2p": 59, "N 2p": 37, "the rest": 3}, "shares_of_the_highest_filled_state_percent": {"C 2p": 90, "N 2p": 9, "the rest": 1}, "shares_of_the_lowest_empty_state_percent": {"C 2p": 63, "N 2p": 33, "the rest": 3}}, "ground_state": {"method": "r²SCAN+rVV10", "program": "our DFT code", "energy_above_hull_meV_per_atom": 190, "magnetic_order": "none"}, "notes_on_the_results": {"notes": ["What a shell has below the lowest energy that is counted, as in the 2s bands of N, O and F, is left out, so its count can be short. That limit may run through a band here, so the marks and centres of H 1s may depend on it.", "The remaining notes are on the crystal's structure and ground state.", "Its volume ends 7% smaller than in the measured structure from which it began. The calculation leaves out thermal and zero-point expansion.", "In our tests on crystals of molecules, so narrow a gap in r²SCAN+rVV10 was typically 25 to 40% narrower than HSE06's, which may itself be too narrow."]}, "run_times": {"this_property": ["Our DFT code, r²SCAN+rVV10 single point with density of states (74 atoms, 36 k-points, 315-point k-mesh for the density of states): 5.1 min on 16 vCPUs (Intel Xeon)."]}}